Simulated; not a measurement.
{"formula": "ScTi4Rh5", "space_group": "P4/mmm", "property": "optical response and colour of a metal", "method": {"name": "r²SCAN", "program": "dft", "known_error": "In our tests on 21 metals, its reflectance near 633 nm missed the measured one by 4 percentage points in the median, but by 19 to 28 in copper, TiN and AuAl₂, and in an earlier test by 38 in VN."}, "notes": ["The spectrum is that of independent particles, without local fields or spin–orbit coupling. The free electrons' damping isn't calculated, but taken as 0.1 eV. The transitions between bands are smeared by 0.1 eV, and their lifetimes, which would smooth peaks and dips, are left out.", "A reflectance is a flat surface's at normal incidence, and the colour is that of its mirror reflection in daylight. They and ε are means over polarisations. The film is free-standing and has that mean ε, and the sunlight is AM1.5G. The sphere is far smaller than the wavelength, and a value for a range is a mean over photon energy. The dip is the lowest clear local minimum from 390 to 750 nm, and its place is only rough.", "The lowest plasmon is taken as the first energy at which ε₁ rises through zero with an ε₂ under 2, or under 5 if that zero is sharp. The strongest peak of energy loss can lie far higher. Over 8 eV ε₁ often grazes zero, so the plasmon can be many eV wide, and another zero could have counted. Its energy hasn't been tested against measurement."], "structure": {"cell": {"a": 3.028, "c": 16.516}, "sites": [["Sc", "1a", 0, 0, 0], ["Ti", "2g", 0, 0, 0.2058], ["Ti", "2g", 0, 0, 0.4023], ["Rh", "1d", 0.5, 0.5, 0.5], ["Rh", "2h", 0.5, 0.5, 0.1147], ["Rh", "2h", 0.5, 0.5, 0.3061]], "relaxed_in": "r²SCAN", "starting_structure": "a calculated one from the Alexandria database"}, "values": {"unscreened_plasma_energy_of_free_electrons_eV": 4.12, "least_unscreened_plasma_energy_over_polarisations_eV": 3.57, "polarisation_of_plasmon_and_onset": "across c", "lowest_plasmon_eV": 10.91, "interband_onset_eV": null, "reflectance_percent": {"450 nm": 46, "550 nm": 43, "633 nm": 47, "650 nm": 48}, "permittivity_at_633_nm": {"ε1": 2.4, "ε2": 15}, "dip_in_reflectance": {"wavelength_nm": 530, "reflectance_percent": 42}, "interband_ε2": {"0.5 eV": 67, "0.75 eV": 31, "1 eV": 26, "1.25 eV": 24, "1.5 eV": 21, "2 eV": 15, "3 eV": 19, "5 eV": 13}, "colour_CIELAB": {"L*": 72, "a*": 4, "b*": -3, "C*": 5}, "sunlight_absorbed_by_an_opaque_piece_percent": 44, "daylight_through_a_10_nm_film_percent": 30, "width_of_hyperbolic_range_eV": 0.0, "absorption_of_a_small_sphere_in_water_um2_per_um3": {"400 to 700 nm": 11, "700 to 1350 nm": 6.3}, "mean_interband_ε2_from_800_to_2500_nm": 29}, "ground_state": {"method": "r²SCAN", "program": "dft", "energy_above_hull_meV_per_atom": 26, "magnetic_order": "none"}, "notes_on_the_results": {"notes": ["The free electrons' plasma energy is 4.12 eV (4.4 across c and 3.6 along c). The plasmon is given for light polarised across c, where the crystal conducts best. That polarisation's ε₁ first rises through zero at 1.81 eV, but with an ε₂ of 18 that is too damped to count as a plasmon. The lowest zero that is sharp, or has little loss, is the plasmon at 10.91 eV.", "Up to 8 eV, the mean ε₂ of the transitions between bands has a local peak of 25 at 3.8 eV. For light polarised across c, the ε₂ of the transitions between bands is already over 1 at 0.3 eV, the lowest energy that is looked at, so no onset is given. A clear window, in which it stays under 1 just above the plasmon, is looked for only where the plasmon lies under 5 eV.", "Between 0.5 and 5 eV, a small sphere of it in water absorbs with its most prominent peak at 2.08 eV, where its cross-section for each volume is 12 μm² per μm³ and ε is 2.0 + 12i for the polarisation that absorbs most. By 5 eV that cross-section has risen further, to 38. The sphere's plasmon needs ε₁ near −3.5 and a small ε₂.", "From 1.73 eV to 1.81 eV, ε₁ is negative for one polarisation and positive for another. But to count as hyperbolic it has to be larger in size than ε₂ in both, and no such range is 0.05 eV wide. Within that stretch it comes nearest at 1.79 eV, where ε is −0.36 + 18i across c and 0.31 + 15i along c."]}, "run_times": {"this_property": ["r²SCAN single point with independent-particle optics (10 atoms, 392 k-points, 172 bands, k·p interpolation between the k-points): 2.4 min on 4 vCPUs (AMD EPYC)."]}}